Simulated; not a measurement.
{"formula": "Cu2HgGeS4", "space_group": "I-42m", "property": "point defect", "of": {"defect": "Cu vacancy"}, "method": {"name": "HSE06 supercell at one k-point, with the atoms held where r²SCAN left them after a search in PBEsol, and corrected for its size", "program": "VASP 6.6.1, with our DFT code for the band gap and the permittivities, and pydefect 0.10.1 for the correction", "known_error": "This sort of defect wasn't checked systematically, but donors' levels deeper than 0.1 eV were 0.3 eV from measured ones on average, and anion vacancies' 0.5 eV."}, "notes": ["A shallow level's depth isn't the hybrid's own, since the model takes its mass and permittivity from the study in r²SCAN.", "The remaining notes are on the crystal's structure and ground state.", "The ground state's two gaps alone don't show whether spin–orbit coupling has inverted the bands.", "r²SCAN puts Cu's and Ag's filled d levels too high, so such a compound's gap is typically 0.6 to 1.1 eV too narrow, and can close."], "caution": "Some of these results are doubtful; see the notes after them.", "structure": {"cell": {"a": 5.507, "c": 10.492}, "sites": [["Cu", "4d", 0, 0.5, 0.25], ["Hg", "2a", 0, 0, 0], ["Ge", "2b", 0, 0, 0.5], ["S", "8i", 0.2251, 0.2251, 0.365]], "relaxed_in": "r²SCAN", "starting_structure": "a measured one from the Crystallography Open Database"}, "values": {"host_band_gap_eV": 1.08, "stable_charges": [0, -1], "transition_levels": [{"charges": "0/-1", "above_valence_band_eV": 0.04, "below_conduction_band_eV": 1.05, "kind": "shallow acceptor"}]}, "ground_state": {"method": "r²SCAN", "program": "our DFT code", "energy_above_hull_meV_per_atom": 0, "magnetic_order": "none"}, "notes_on_the_results": {"notes": ["Charges from +1 to −1 were calculated, in a supercell of 48 atoms whose images lie 10.2 Å apart. There, at one mean-value k-point, away from Γ, VASP relaxed six defect structures with PBEsol, and then, with r²SCAN, the best at each charge that the defect held. A relaxation stops, often at its first step in the second functional, once it is predicted to gain under 4 meV more in the first or 8 meV in the second, and that gain is counted. One that runs out of steps may have up to 50 meV left. The size correction (after Kumagai and Oba) uses a static permittivity of 12.3 to 15.0 by axis, from our DFT code's perturbation theory with r²SCAN. That functional gives this crystal a direct gap of only 0.31 eV, so the permittivity is a rough one, from a coarse k-mesh that avoids the points of high symmetry.", "VASP then ran HSE06 on two of the defect's structures and on the perfect cell, with the atoms held. Those are the states that were stable in r²SCAN or might become so, and the hybrid hasn't tested any other charge. The valence-band top is the perfect cell's highest level, moved by r²SCAN's step from its k-point to the true top, and the gap of 1.1 eV is HSE06's by our DFT code. These values leave out spin–orbit coupling, which narrows the ground state's gap by 0.03 eV.", "As the Fermi level rises through the gap, the defect's charge goes from 0 to −1. (0/−1) is shallow: no deeper state of its hole was found, and a hydrogen-like model with a calculated band mass of 0.52 free-electron masses binds it by roughly 0.036 eV. No positive state was found to be stable in the gap.", "Counting from the valence-band top, the study from r²SCAN's energies, in the same gap, has (0/−1) shallow, about 0.036 eV from the valence-band top by a hydrogen-like model.", "At a charge of −1, its 4 nearest S (at first 2.30 Å away) move about 0.05 Å inwards.", "In HSE06 some of the charge is in a band at a charge of 0, so that state is left out.", "These further numbers aren't settled. A state at a charge of 0 isn't counted, since some of the charge is in a band. If it is counted, then by HSE06's own states, at 0 and −1, (0/−1) lies 0.10 eV above the valence-band top. The energy of so spread a hole depends on the cell. At its one k-point, the perfect crystal's highest filled level lies 0.13 eV below the valence-band top, and the hole gains up to 0.14 eV by exchange with itself."]}, "run_times": {"this_property": ["Our DFT code, HSE06 single point with band energies (8 atoms, 5×5×5 k-mesh, bands at 2 k-points): 45 s on 16 vCPUs (AMD EPYC).", "Our DFT code, r²SCAN single point with band energies (8 atoms, 147 k-points, bands at 4 k-points): 6 s on 4 vCPUs (AMD EPYC).", "Our DFT code, r²SCAN DFPT permittivity and Born charges with their ground state (8 atoms, 75 k-points): 5.3 min on 4 vCPUs (AMD EPYC).", "Our DFT code, r²SCAN DFPT Γ-point phonons with their ground state (8 atoms, 75 k-points): 6.4 min on 16 vCPUs (AMD EPYC).", "pydefect, finite-size charge corrections, 6 runs: 2 s each on 4 vCPUs (Intel Xeon), summing to 12 s.", "Its runs, timed or not, include those on the perfect crystal, and the semilocal search for the defect's structures."]}}